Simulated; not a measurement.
{"formula": "Fe2CoZnC", "space_group": "C2/m", "property": "plasma frequency and Fermi velocity", "method": {"name": "r²SCAN", "program": "The DFT code and BoltzTraP2 26.3.1", "known_error": "In our tests on 28 metals, its plasma frequencies missed the measured ones by 13% in the median and were mostly too high, most of all in the magnets Fe and FeSn, at 1.7 and 2.6 times the measured."}, "notes": ["BoltzTraP2 interpolated the bands from 11502 irreducible k-points. The sums over the Fermi surface are at 300 K, without spin–orbit coupling. The plasma frequency is Drude's, unscreened. All electrons are taken to have one mean free path λ, which isn't calculated. Correlations that make electrons heavier are left out.", "These are the figures of the magnetic order that is given, and can change much with that order.", "The remaining notes are on the crystal's structure and ground state.", "r²SCAN puts the magnetic metals Cr, Fe and Co too low in energy beside many of their compounds, so one that has been made can seem unstable, most of all where that element is among its competing phases.", "r²SCAN can give a metal moments that are too large, or that the real one lacks, and can choose the wrong order."], "caution": "The crystal's structure or ground state is in some doubt; see the notes after the results.", "values": {"plasma_frequency_eV": 1.5, "rms_fermi_velocity_1e5_m_per_s": 1.72, "resistivity_times_mean_free_path_1e-16_ohm_m2": 41.4, "lowest_plasma_frequency_eV": 1.28, "highest_plasma_frequency_eV": 1.75, "resistivity_times_mean_free_path_along_best_axis_1e-16_ohm_m2": 31.1, "resistivity_times_mean_free_path_along_worst_axis_1e-16_ohm_m2": 54.6}, "structure": {"cell": {"a": 5.537, "b": 5.27, "c": 3.776, "beta": 91.98}, "sites": [["Fe", "4e", 0.25, 0.25, 0], ["Co", "2c", 0, 0, 0.5], ["Zn", "2d", 0, 0.5, 0.5], ["C", "2a", 0, 0, 0]], "relaxed_in": "r²SCAN", "starting_structure": "a calculated one from the Alexandria database"}, "ground_state": {"method": "r²SCAN", "program": "dft", "energy_above_hull_meV_per_atom": 219, "magnetic_order": "antiferromagnetic"}, "notes_on_the_results": {"notes": ["The plasma frequency is 1.75 eV at 7° from c, 1.43 along b and 1.28 at 7° from the normal to the bc plane, with a root mean square of 1.50. On their own k-mesh, these sums have 0.32 states per eV and atom at the Fermi level.", "The resistivity times λ is 31.1 × 10⁻¹⁶ Ω m² at 10° from c, 45.5 along b and 54.6 at 10° from the normal to the bc plane, with a harmonic mean of 41.4.", "The remaining notes are on the crystal's structure and ground state.", "The crystal's relaxation began in space group P4/mmm with 5 atoms in the primitive cell, and didn't keep that symmetry.", "Against the structure on which the magnetic orders were first compared, the lowest one's relaxation strains the crystal by up to 3.7%."]}, "run_times": {"this_property": ["r²SCAN single point with band energies, 30 runs (10 atoms, 9×9×9 k-mesh, spin-polarised): from 16 s (bands at 718 k-points) to 52 s (bands at 719 k-points) on 16 vCPUs, summing to 14 min.", "BoltzTraP2, band interpolation and Boltzmann transport, 3 runs (10 atoms, 12 bands): from 5 s (198 irreducible k-points) to 10 s (1,357 irreducible k-points) on 4 vCPUs (AMD EPYC), summing to 21 s.", "BoltzTraP2, band interpolation and Boltzmann transport, 2 runs (10 atoms, 12 bands): 39 s (3,913 irreducible k-points) and 6.9 min (11,502 irreducible k-points) on 32 vCPUs (AMD EPYC).", "Together these used 7.8 vCPU-hours."]}}